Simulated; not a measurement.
{"formula": "La2Cu4ZnSi3", "space_group": "P-4m2", "property": "plasma frequency and Fermi velocity", "method": {"name": "r²SCAN", "program": "The DFT code and BoltzTraP2 26.3.1", "known_error": "In our tests on 28 metals, its plasma frequencies missed the measured ones by 13% in the median and were mostly too high, most of all in the magnets Fe and FeSn, at 1.7 and 2.6 times the measured."}, "notes": ["BoltzTraP2 interpolated the bands from 312 irreducible k-points. The sums over the Fermi surface are at 300 K, without spin–orbit coupling. The plasma frequency is Drude's, unscreened. All electrons are taken to have one mean free path λ, which isn't calculated. Correlations that make electrons heavier are left out."], "structure": {"cell": {"a": 4.168, "c": 9.927}, "sites": [["La", "2g", 0, 0.5, 0.2433], ["Cu", "1a", 0, 0, 0], ["Cu", "1b", 0.5, 0.5, 0], ["Cu", "2g", 0, 0.5, 0.6298], ["Zn", "1c", 0.5, 0.5, 0.5], ["Si", "1d", 0, 0, 0.5], ["Si", "2g", 0, 0.5, 0.872]], "relaxed_in": "r²SCAN", "starting_structure": "a calculated one from the Alexandria database"}, "values": {"plasma_frequency_eV": 4.51, "rms_fermi_velocity_1e5_m_per_s": 5.9, "resistivity_times_mean_free_path_1e-16_ohm_m2": 15.0, "lowest_plasma_frequency_eV": 3.84, "highest_plasma_frequency_eV": 4.81, "resistivity_times_mean_free_path_along_best_axis_1e-16_ohm_m2": 13.0, "resistivity_times_mean_free_path_along_worst_axis_1e-16_ohm_m2": 21.9}, "ground_state": {"method": "r²SCAN", "program": "dft", "energy_above_hull_meV_per_atom": 16, "magnetic_order": "none"}, "notes_on_the_results": {"notes": ["The plasma frequency is 4.81 eV in the ab plane and 3.84 along c, with a root mean square of 4.51. On their own k-mesh, these sums have 0.39 states per eV and atom at the Fermi level.", "The resistivity times λ is 13.0 × 10⁻¹⁶ Ω m² in the ab plane and 21.9 along c, with a harmonic mean of 15.0."]}, "run_times": {"this_property": ["r²SCAN single point with band energies (10 atoms, 256 k-points, bands at 56 k-points): 30 s on 4 vCPUs (AMD EPYC).", "r²SCAN single point with band energies, 4 runs (10 atoms, 256 k-points): from 13 s (bands at 126 k-points) to 27 s (bands at 320 k-points) on 16 vCPUs (AMD EPYC), summing to 85 s.", "BoltzTraP2, band interpolation and Boltzmann transport, 3 runs (10 atoms, 5 bands): from 5 s (56 irreducible k-points) to 6 s (126 irreducible k-points) on 4 vCPUs (AMD EPYC), summing to 16 s.", "Together these used 26 vCPU-minutes."]}}